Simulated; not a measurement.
{"formula": "U3Co3Sb4", "space_group": "I-43d", "property": "Mössbauer parameters", "of": {"nucleus": "121Sb"}, "method": {"name": "r²SCAN", "program": "dft", "known_error": "In our tests its isomer shifts missed 16 measured ones by 0.5 mm/s on average, and its quadrupole couplings missed 83 measured ones of various elements, three of them Sb's, by 10% in the median."}, "notes": ["The parameters are for atoms at rest. Velocities are for the γ ray of 37.13 keV. The coupling is eQVzz, for the ground level's tabulated quadrupole moment Q of −543 mb (Stone, IAEA, INDC(NDS)-0833, 2021).", "The hyperfine field rests on the calculated magnetic order, leaves out its orbital and dipolar parts, and isn't given as a value. At Sb in Pd₂MnSb it was 15% too large (Phys. Rev. C 13, OSTI 7362589).", "The isomer shift is against InSb, from the density at the nucleus by a straight line that is fitted to the measured shifts of 16 sites. In our tests that line put InSb itself at +0.47 mm/s, and not at zero. How well it ranks similar crystals hasn't been tested.", "Spin–orbit coupling is left out, which can move the gradients at and beside U and Sb. In our tests it moved some heavy elements' by next to nothing, and Bi's in Bi₂Se₃ by over half.", "The gradients are those of the magnetic state, whose order, uneven filling of the orbitals or slight distortion can give a site a gradient or an asymmetry that the structure's symmetry forbids.", "The remaining notes are on the crystal's structure and ground state.", "A partly filled 5f shell has several states in r²SCAN, and a calculation can end in one that is up to 0.1 eV per atom above the lowest, with another gap and another ranking of the magnetic orders. In our tests, r²SCAN's volumes for metals with moments on uranium ran from 4% too small to 7% too large.", "DFT can miss strong correlation in the 5f bands of uranium, so the real states at the Fermi level may be quite different.", "r²SCAN can give a metal moments that are too large, or that the real one lacks, and can choose the wrong order."], "caution": "The crystal's structure or ground state is in some doubt; see the notes after the results.", "structure": {"cell": {"a": 9.381}, "sites": [["U", "12a", 0.375, 0, 0.25], ["Co", "12b", 0.875, 0, 0.25], ["Sb", "16c", 0.0807, 0.0807, 0.0807]], "relaxed_in": "r²SCAN", "starting_structure": "a calculated one from the Materials Project"}, "values": {"sites": {"Sb": {"isomer_shift_mm_per_s": 1.51, "quadrupole_coupling_mm_per_s": 3.23, "Vzz_1e21_V_per_m2": -7.36, "asymmetry": 0, "Vzz_axis": "along ⟨111⟩", "contact_hyperfine_field_T": null}}}, "ground_state": {"method": "r²SCAN", "program": "dft", "energy_above_hull_meV_per_atom": 0, "magnetic_order": "ferrimagnetic"}, "notes_on_the_results": {"notes": ["At Sb the calculation gives a contact hyperfine field of −28.6 T, counted as positive along the crystal's net spin moment.", "By Löwdin's projections, Sb's valence shell holds 1.45 s and 3.47 p electrons, of which the p orbital along the axis of Vzz holds 1.19 electrons, and the two across it 1.14 each on average. These counts move charge from anions to cations, so they compare only between sites with like neighbours, and to about 0.03 electron. In our tests an imbalance of under 0.2 electron followed the gradient poorly. In a few test crystals an s electron was worth about −19 mm/s of shift, and a p electron +1.", "The remaining notes are on the crystal's structure and ground state.", "The ground state's moments on uranium are the spins alone, without the orbital moments that spin–orbit coupling brings. The real moments on uranium, and their order, may be quite different, and in many such metals they vanish.", "Spin–orbit coupling takes the ground state's density of states at the Fermi level from 0.37 to 0.53 per eV per atom. So large a change may come from a sharp peak, and is then unreliable."]}, "run_times": {"this_property": ["r²SCAN single point with electric field gradients, 2 runs (20 atoms, spin-polarised): 2.1 min (6×6×6 k-mesh) and 3.3 min (8×8×8 k-mesh) on 16 vCPUs (AMD EPYC).", "r²SCAN single point (20 atoms, 6×6×6 k-mesh, spin-polarised): 1.8 min on 16 vCPUs (AMD EPYC).", "Together these used 1.9 vCPU-hours."]}}